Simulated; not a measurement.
{"formula": "YVO4", "space_group": "I4_1/a", "property": "shifts of the vibrations at Γ with pressure", "method": {"name": "harmonic modes at Γ, from force constants by perturbation theory in r²SCAN, in cells with 2% less and more volume, with the shape and atoms relaxed", "program": "The DFT code, with our own scripts for the modes and their slopes", "known_error": "In our tests on 14 insulators without moments, half of 62 measured slopes, all under 10 cm⁻¹ per GPa, were met within 0.4, and nine in ten within 1.1."}, "notes": ["A Grüneisen parameter is −d ln ν/d ln V, and a slope is that times the frequency over the bulk modulus, both at zero pressure and 0 K.", "In our tests, two codes' Grüneisen parameters differed by up to 0.15 for lines above 170 cm⁻¹, and mostly by up to 0.4 for those from 90 to 150, and none under 90 was compared. For a line near 90 cm⁻¹ that pressure softens fast, they were −5.9 and −4.4.", "Polar modes are taken at their transverse frequencies.", "The remaining notes are on the crystal's structure and ground state.", "A real form can lie above another if it is made at high pressure or temperature. DFT can also misrank two forms, as r²SCAN puts rutile above anatase, and hcp Co above bcc.", "In our tests on thirteen oxides of pentavalent V, the gap in r²SCAN was from 13% narrower than the measured one to 30% wider, and more often wider."], "structure": {"origin_choice": 2, "cell": {"a": 5.028, "c": 11.203}, "sites": [["Y", "4a", 0, 0.25, 0.125], ["V", "4b", 0, 0.25, 0.625], ["O", "16f", 0.1446, 0.0034, 0.2946]], "relaxed_in": "r²SCAN", "starting_structure": "a calculated one from the Materials Project"}, "values": {"highest_mode_slope_cm-1_per_GPa": 3.6, "highest_mode_gruneisen_parameter": 0.65, "least_gruneisen_parameter_of_modes_from_50_cm-1": -0.25, "modes": [{"frequency_cm-1": 152, "symmetry": "Eg", "allowed_in": "Raman", "gruneisen_parameter": 1.3, "slope_cm-1_per_GPa": 1.3, "kinetic_energy_and_motion": "Y 85%"}, {"frequency_cm-1": 167, "symmetry": "Bg", "allowed_in": "Raman", "gruneisen_parameter": -0.1, "slope_cm-1_per_GPa": -0.1, "kinetic_energy_and_motion": "V 48%, Y 30%, O 23%; shifts VO₄ groups"}, {"frequency_cm-1": 173, "symmetry": "Eu", "allowed_in": "infrared", "gruneisen_parameter": -0.15, "slope_cm-1_per_GPa": -0.2, "kinetic_energy_and_motion": "O 76%, Y 23%"}, {"frequency_cm-1": 199, "symmetry": "Au", "allowed_in": "infrared", "gruneisen_parameter": 2.89, "slope_cm-1_per_GPa": 3.7, "kinetic_energy_and_motion": "Y 50%, V 34%, O 16%"}, {"frequency_cm-1": 204, "symmetry": "Bg", "allowed_in": "Raman", "gruneisen_parameter": 3.31, "slope_cm-1_per_GPa": 4.4, "kinetic_energy_and_motion": "Y 68%, O 18%; stretches Y–O"}, {"frequency_cm-1": 205, "symmetry": "Eg", "allowed_in": "Raman", "gruneisen_parameter": 2.01, "slope_cm-1_per_GPa": 2.7, "kinetic_energy_and_motion": "O 56%, V 33%; shifts VO₄ groups"}, {"frequency_cm-1": 235, "symmetry": "Eu", "allowed_in": "infrared", "gruneisen_parameter": 2.34, "slope_cm-1_per_GPa": 3.5, "kinetic_energy_and_motion": "O 45%, Y 33%, V 22%; stretches Y–O"}, {"frequency_cm-1": 246, "symmetry": "Ag", "allowed_in": "Raman", "gruneisen_parameter": 0.94, "slope_cm-1_per_GPa": 1.5, "kinetic_energy_and_motion": "O 100%; turns VO₄ groups"}, {"frequency_cm-1": 275, "symmetry": "Au", "allowed_in": "infrared", "gruneisen_parameter": -0.25, "slope_cm-1_per_GPa": -0.4, "kinetic_energy_and_motion": "O 85%; bends VO₄ groups"}, {"frequency_cm-1": 314, "symmetry": "Bu", "allowed_in": "neither Raman nor infrared", "gruneisen_parameter": 0.3, "slope_cm-1_per_GPa": 0.6, "kinetic_energy_and_motion": "O 100%; turns VO₄ groups"}, {"frequency_cm-1": 321, "symmetry": "Eg", "allowed_in": "Raman", "gruneisen_parameter": 1.64, "slope_cm-1_per_GPa": 3.4, "kinetic_energy_and_motion": "O 77%, V 20%; turns VO₄ groups"}, {"frequency_cm-1": 348, "symmetry": "Ag", "allowed_in": "Raman", "gruneisen_parameter": 1.05, "slope_cm-1_per_GPa": 2.4, "kinetic_energy_and_motion": "O 100%; bends VO₄ groups"}, {"frequency_cm-1": 362, "symmetry": "Eu", "allowed_in": "infrared", "gruneisen_parameter": 1.03, "slope_cm-1_per_GPa": 2.4, "kinetic_energy_and_motion": "O 85%; bends VO₄ groups"}, {"frequency_cm-1": 370, "symmetry": "Bg", "allowed_in": "Raman", "gruneisen_parameter": 1.4, "slope_cm-1_per_GPa": 3.3, "kinetic_energy_and_motion": "O 96%; bends VO₄ groups"}, {"frequency_cm-1": 422, "symmetry": "Bg", "allowed_in": "Raman", "gruneisen_parameter": 0.69, "slope_cm-1_per_GPa": 1.9, "kinetic_energy_and_motion": "O 96%; bends VO₄ groups"}, {"frequency_cm-1": 438, "symmetry": "Eg", "allowed_in": "Raman", "gruneisen_parameter": 1.0, "slope_cm-1_per_GPa": 2.8, "kinetic_energy_and_motion": "O 92%; bends VO₄ groups"}, {"frequency_cm-1": 479, "symmetry": "Au", "allowed_in": "infrared", "gruneisen_parameter": 1.12, "slope_cm-1_per_GPa": 3.5, "kinetic_energy_and_motion": "O 97%; bends VO₄ groups"}, {"frequency_cm-1": 496, "symmetry": "Bu", "allowed_in": "neither Raman nor infrared", "gruneisen_parameter": 1.43, "slope_cm-1_per_GPa": 4.6, "kinetic_energy_and_motion": "O 100%; bends VO₄ groups"}, {"frequency_cm-1": 736, "symmetry": "Au", "allowed_in": "infrared", "gruneisen_parameter": 0.76, "slope_cm-1_per_GPa": 3.6, "kinetic_energy_and_motion": "O 71%, V 29%; stretches V–O antisymmetrically"}, {"frequency_cm-1": 749, "symmetry": "Eu", "allowed_in": "infrared", "gruneisen_parameter": 0.76, "slope_cm-1_per_GPa": 3.7, "kinetic_energy_and_motion": "O 62%, V 38%; stretches V–O antisymmetrically"}, {"frequency_cm-1": 760, "symmetry": "Eg", "allowed_in": "Raman", "gruneisen_parameter": 0.84, "slope_cm-1_per_GPa": 4.1, "kinetic_energy_and_motion": "O 67%, V 32%; stretches V–O antisymmetrically"}, {"frequency_cm-1": 821, "symmetry": "Bg", "allowed_in": "Raman", "gruneisen_parameter": 0.65, "slope_cm-1_per_GPa": 3.5, "kinetic_energy_and_motion": "O 67%, V 32%; stretches V–O antisymmetrically"}, {"frequency_cm-1": 831, "symmetry": "Bu", "allowed_in": "neither Raman nor infrared", "gruneisen_parameter": 0.66, "slope_cm-1_per_GPa": 3.5, "kinetic_energy_and_motion": "O 100%; stretches V–O symmetrically"}, {"frequency_cm-1": 847, "symmetry": "Ag", "allowed_in": "Raman", "gruneisen_parameter": 0.65, "slope_cm-1_per_GPa": 3.6, "kinetic_energy_and_motion": "O 100%; stretches V–O symmetrically"}], "bulk_modulus_GPa": 155, "percent_change_of_axes_for_1_percent_of_volume": {"a": 0.29, "c": 0.42}}, "measured": ["The measured highest Raman-active phonon that isn't an LO mode is 828 cm⁻¹, in a phase made by pressure, at room temperature, by Raman scattering (Jayaraman et al., Journal of Physics and Chemistry of Solids, 1987).", "A measured frequency includes anharmonicity, which a harmonic one leaves out, and a mode that the measurement doesn't see can lie higher.", "Measured: bulk modulus 138 GPa (powder, high-pressure XRD)."], "ground_state": {"method": "r²SCAN", "program": "dft", "energy_above_hull_meV_per_atom": 24, "magnetic_order": "none"}, "notes_on_the_results": {"notes": ["A separate calculation of its harmonic spectrum, by frozen waves, found no imaginary mode at its own wavevectors.", "The remaining notes are on the crystal's structure and ground state.", "The crystal lies 24 meV per atom above another structure of this formula, a measured one (COD 9009764) in space group I4_1/amd."]}, "run_times": {"this_property": ["r²SCAN relaxation in a fixed cell, 5 runs (12 atoms, 256 k-points): from 6 s (1 step) to 27 s (4 steps) on 16 vCPUs, summing to 61 s.", "r²SCAN DFPT Γ-point phonons with their ground state, 3 runs (12 atoms, 75 k-points): 13 to 14 s each on 16 vCPUs (AMD EPYC), summing to 40 s.", "Together these used 27 vCPU-minutes."]}}